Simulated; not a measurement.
{"formula": "CaAu4ZnGa2", "space_group": "R-3m", "property": "electric field gradients and quadrupole couplings", "method": {"name": "r²SCAN", "program": "dft", "known_error": "These runs use's own PAW data, which differ from the ground state's."}, "notes": ["The gradients are for atoms at rest. Vzz is the tensor's principal value of largest size. A coupling is the size of eQVzz/h, for the isotope's tabulated quadrupole moment Q (Stone, IAEA, INDC(NDS)-0833, 2021). A site's number counts its element's sites in the structure's order.", "Spin–orbit coupling is left out, which can move the gradients at and beside Au. In our tests it moved some heavy elements' by next to nothing, and Bi's in Bi₂Se₃ by over half."], "caution": "Some of these results are doubtful; see the notes after them.", "structure": {"cell": {"a": 4.422, "c": 26.846}, "sites": [["Ca", "3a", 0, 0, 0], ["Au", "6c", 0, 0, 0.1379], ["Au", "6c", 0, 0, 0.4012], ["Zn", "3b", 0, 0, 0.5], ["Ga", "6c", 0, 0, 0.251]], "relaxed_in": "r²SCAN", "starting_structure": "a calculated one from the Alexandria database"}, "values": {"sites": {"Ca": {"Vzz_1e21_V_per_m2": 0.25, "asymmetry": 0.0, "isotope": "43Ca", "quadrupole_coupling_size_MHz": 0.251, "highest_NQR_line_MHz": 0.054}, "Au1": {"Vzz_1e21_V_per_m2": 4.37, "asymmetry": 0.0, "Vzz_axis": "along c", "isotope": "197Au", "quadrupole_coupling_size_MHz": 57.9, "highest_NQR_line_MHz": 28.9}, "Au2": {"Vzz_1e21_V_per_m2": 12.7, "asymmetry": 0.0, "Vzz_axis": "along c (towards a neighbouring Zn)", "isotope": "197Au", "quadrupole_coupling_size_MHz": 168, "highest_NQR_line_MHz": 84.2}, "Zn": {"Vzz_1e21_V_per_m2": 2.5, "asymmetry": 0.0, "isotope": "67Zn", "quadrupole_coupling_size_MHz": 7.38, "highest_NQR_line_MHz": 2.21}, "Ga": {"Vzz_1e21_V_per_m2": 7.88, "asymmetry": 0.0, "isotope": "69Ga", "quadrupole_coupling_size_MHz": 32.6, "highest_NQR_line_MHz": 16.3}}}, "ground_state": {"method": "r²SCAN", "program": "dft", "energy_above_hull_meV_per_atom": 74, "magnetic_order": "none"}, "notes_on_the_results": {"notes": ["By Löwdin's projections in the DFT code, Au1's d orbitals hold 9.72 electrons, and dxy + dx²−y² − (dxz + dyz)/2 − dz² is 0.00, with z along the axis of Vzz; Au2's d orbitals hold 9.64 electrons, and dxy + dx²−y² − (dxz + dyz)/2 − dz² is −0.06, with z along the axis of Vzz. These counts move charge from anions to cations, so they compare only between sites with like neighbours, and to about 0.03 electron. A positive imbalance makes Vzz more positive, but uneven p orbitals, which aren't counted, often outweigh it.", "The gradient at Au1 and Au2 is less sure than the known error says. Those of linear gold(I) were 11 to 38% too small, and those of square-planar gold(III) up to 1.9 mm/s off, most of all where the measured one is near zero.", "At Ca, Zn and Ga, a coarser mesh of k-points may change the gradient by up to a quarter, or by 0.04 × 10²¹ V/m² where it is small."]}, "run_times": {"this_property": ["r²SCAN single point with electric field gradients (8 atoms, 2,700 k-points): 57 s on 4 vCPUs (Intel Xeon).", "r²SCAN single point with electric field gradients on a coarser k-mesh as a check (8 atoms, 1,350 k-points): 42 s on 4 vCPUs (Intel Xeon).", "r²SCAN single point (8 atoms, 722 k-points): 31 s on 4 vCPUs (AMD EPYC).", "Together these used 8.7 vCPU-minutes."]}}